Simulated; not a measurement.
{"formula": "YBiO2S", "space_group": "P3m1", "property": "refractive index and optical absorption", "method": {"name": "r²SCAN by independent particles, moved to HSE06's gap, without excitons, local fields, phonons or spin–orbit coupling", "program": "dft", "known_error": "In our tests on 54 crystals with direct gaps over 1.2 eV, it missed the refractive index measured below the gap by 3% on average, while Abbe numbers were about a quarter too high, and absorption near the edge was often only half the measured."}, "notes": ["The onsets share the error of HSE06's gap. In our tests on 56 compounds of Tl, Pb or Bi, HSE06 without spin–orbit coupling missed the measured gap by 0.5 eV on average, and was usually too wide.", "The remaining notes are on the crystal's structure and ground state.", "Without spin–orbit coupling, the gap in r²SCAN of a compound of Pb, Bi or Po can be far wider than the real one, as it is in PbTe and Bi₂Te₃.", "With spin–orbit coupling a gap in r²SCAN is usually too narrow, so it needn't be nearer the real one than the gap without."], "caution": "Some of these results are doubtful; see the notes after them.", "values": {"refractive_index_at_long_wavelengths": 2.54, "electronic_permittivity": 6.44, "refractive_index_at_589_nm": 2.68, "refractive_index_at_589_nm_by_polarisation": {"across c": 2.66, "along c": 2.73}, "birefringence_at_long_wavelengths": 0.065, "birefringence_at_589_nm": 0.076, "abbe_number": 14, "onset_of_direct_absorption_at_1_per_μm_eV": 3.79, "onset_above_band_gap_eV": 0.47, "onset_of_direct_absorption_at_10_per_μm_eV": 3.85, "direct_absorption_at_589_nm_per_μm": 0, "efficiency_of_an_ideal_solar_cell_0.5_μm_thick_by_direct_absorption_percent": 0.3}, "structure": {"cell": {"a": 3.868, "c": 6.74}, "sites": [["Y", "1a", 0, 0, 0], ["Bi", "1b", "1/3", "2/3", 0.4373], ["O", "1a", 0, 0, 0.3376], ["O", "1b", "1/3", "2/3", 0.0901], ["S", "1c", "2/3", "1/3", 0.733]], "relaxed_in": "r²SCAN", "starting_structure": "a calculated one from the Open Quantum Materials Database"}, "ground_state": {"method": "r²SCAN", "program": "dft", "energy_above_hull_meV_per_atom": 61, "magnetic_order": "none"}, "notes_on_the_results": {"notes": ["Every transition is moved up by 0.49 eV, which makes the least direct gap 3.76 eV, as in HSE06. The band gap in HSE06 is 3.32 eV, and without phonons nothing is absorbed between the two.", "The transition across r²SCAN's least direct gap, at A, is allowed: its Kane energy 2|p|²/m is 3.14 eV, as a mean over polarisations (0.00 across c and 9.4 along c).", "The polarisations' onsets lie close together: their spread, from where one reaches 1 per μm to where all do, is 0.05 eV.", "Up to 11 eV, the mean ε₂, smoothed by 0.1 eV, has peaks of 13 at 5.4 eV and 4.1 at 9.1 eV.", "Spin–orbit coupling, which is left out, narrows the least direct gap by 0.76 eV, and may move the onsets by as much. A solar cell's efficiency could be far from this one."]}, "run_times": {"this_property": ["HSE06 single point with band energies (5 atoms, 144 k-points, bands at 2 k-points): 15 s on 16 vCPUs (AMD EPYC).", "r²SCAN single point with independent-particle optics (5 atoms, 243 k-points, 46 bands, k·p interpolation between the k-points): 20 s on 4 vCPUs (AMD EPYC).", "r²SCAN single point with independent-particle optics (5 atoms, 243 k-points, 1 k-point for the optics, 15 empty bands): 7 s on 4 vCPUs (AMD EPYC).", "Together these used 5.8 vCPU-minutes."]}}